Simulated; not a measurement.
{"formula": "Pd4PtCu5", "space_group": "P4/mmm", "property": "plasma frequency and Fermi velocity", "method": {"name": "r²SCAN", "program": "The DFT code and BoltzTraP2 26.3.1", "known_error": "In our tests on 28 metals, its plasma frequencies missed the measured ones by 13% in the median and were mostly too high, most of all in the magnets Fe and FeSn, at 1.7 and 2.6 times the measured."}, "notes": ["BoltzTraP2 interpolated the bands from 2530 irreducible k-points. The sums over the Fermi surface are at 300 K, without spin–orbit coupling. The plasma frequency is Drude's, unscreened. All electrons are taken to have one mean free path λ, which isn't calculated. Correlations that make electrons heavier are left out."], "values": {"plasma_frequency_eV": 5.6, "rms_fermi_velocity_1e5_m_per_s": 4.71, "resistivity_times_mean_free_path_1e-16_ohm_m2": 9.77, "lowest_plasma_frequency_eV": 5.25, "highest_plasma_frequency_eV": 5.76, "resistivity_times_mean_free_path_along_best_axis_1e-16_ohm_m2": 9.17, "resistivity_times_mean_free_path_along_worst_axis_1e-16_ohm_m2": 11.2}, "structure": {"cell": {"a": 2.97, "c": 15.031}, "sites": [["Pd", "2g", 0, 0, 0.2013], ["Pd", "2g", 0, 0, 0.4004], ["Pt", "1a", 0, 0, 0], ["Cu", "1d", 0.5, 0.5, 0.5], ["Cu", "2h", 0.5, 0.5, 0.1011], ["Cu", "2h", 0.5, 0.5, 0.3009]], "relaxed_in": "r²SCAN", "starting_structure": "a calculated one from the Alexandria database"}, "ground_state": {"method": "r²SCAN", "program": "dft", "energy_above_hull_meV_per_atom": 10, "magnetic_order": "none"}, "notes_on_the_results": {"notes": ["The plasma frequency is 5.76 eV in the ab plane and 5.25 along c, with a root mean square of 5.60. On their own k-mesh, these sums have 0.72 states per eV and atom at the Fermi level.", "The resistivity times λ is 9.17 × 10⁻¹⁶ Ω m² in the ab plane and 11.2 along c, with a harmonic mean of 9.77."]}, "run_times": {"this_property": ["r²SCAN single point with band energies (10 atoms, 507 k-points, bands at 70 k-points): 23 s on 4 vCPUs (AMD EPYC).", "r²SCAN single point with band energies, 12 runs (10 atoms, 507 k-points): from 11 s (bands at 156 k-points) to 21 s (bands at 632 k-points) on 16 vCPUs (AMD EPYC), summing to 3.4 min.", "BoltzTraP2, band interpolation and Boltzmann transport, 5 runs (10 atoms, 14 bands): from 10 s (70 irreducible k-points) to 53 s (2,530 irreducible k-points) on 4 vCPUs (AMD EPYC), summing to 98 s.", "Together these used 63 vCPU-minutes."]}}